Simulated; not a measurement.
{"material": "amorphous SiO₂/largely crystalline HfO₂ with an oxide layer of 75% Tm and 25% C", "family": "dipole layers between amorphous silica and largely crystalline hafnia", "design": {"dopant": "Tm", "codopant": "C", "share": 25}, "added_cations_1e14_per_cm2": {"C": 1.81, "Tm": 5.44}, "method": "Learned potentials made this structure. NEP89 quenched the two films, and PET-MAD relaxed them, and then, with every mass set to 25 u, melted the middle of the stack at 5000 K, held it at 3200 K for 4.5 ps, cooled it to 1400 K in 9 ps and then to 100 K, and relaxed it. r²SCAN in our DFT code at 500 eV (PAW, Γ point, dipole correction) then relaxed it for up to 12 steps, towards 0.12 eV/Å. Atoms tagged 0 stayed where the potentials put them, and those tagged 2 moved as one body. The undoped stacks' and crystalline oxides' values were calculated beforehand in our DFT code, with the same PAW files. A threshold shift is the vacuum step of a blank, which is the same stack with a layer of HfO₂, less this stack's. The learned potential is poor for open 4f shells, so it melted Lu in place of Tm, and only the DFT relaxation tells the two apart. There Tm is trivalent, with its 4f electrons held in the core, so their levels are left out of the gap. In trials with C alone, no chain of bonds joined the silica to the hafnia in 12 of 16 cells. The shift of such a cell is that of two separate faces with the oxide between them, and not of a bonded gate stack. About half of the carbon was free CO₂.", "check_against_measurements": "This method missed its check: for six elements, differences between mean shifts were 0.32 V off, where 0.25 was allowed and predicting no change gives 0.44. That supports a large change's direction, and not its size. The other quantities are unchecked. No measured shift was compared for C. No measured shift was compared for Tm.", "limits": "There is no silicon channel, gate metal or fixed charge, and the layer was put at the interface by hand. The potentials have no explicit long-range electrostatics. PET-MAD's energies favour large dipoles more than r²SCAN's do, so it probably exaggerates differences between layers. The slab's free faces can set its gap. The melt's height is fixed by an assumed volume for each oxide, which the added thickness mostly repeats.", "note": "This is one small glass. Its step scatters from glass to glass by 0.6 to 1.2 V, depending on the layer, so only the mean of many is a prediction. A state's shares are as our DFT code divides it among the atoms, and another division would give other shares.", "caution": "Some of these results are doubtful; see the notes after them.", "zero_of_the_shifts": "The blank only adds HfO₂ to HfO₂, which should shift nothing, yet its vacuum step lies 0.26 ± 0.05 V from that of the stack with no layer, for an unknown cause. So the zero of these shifts is unsure by about that much, and those from the blank were mostly more negative than the measured ones.", "threshold_shift_of_all_cells_V": {"mean": -0.318, "standard_error": 0.092, "cells": 124, "mean_from_the_stack_with_no_layer": -0.047}, "r2SCAN": {"vacuum_step_hafnia_less_silica_eV": -1.511, "slab_gap_eV": 4.372, "highest_filled_state_shares": {"Si": 0.0, "O": 0.95, "Hf": 0.01, "C": 0.01, "Tm": 0.02}, "lowest_empty_state_shares": {"Si": 0.0, "O": 0.41, "Hf": 0.59, "C": 0.0, "Tm": 0.0}, "threshold_shift_V": -0.105, "largest_force_left_eV_per_angstrom": 0.054, "dopants": {"C": {"effective_coordination_number": 2.94, "oxygen_bond_angstrom": 1.279, "share_of_its_oxygens_on_Si": 0.0, "share_of_its_oxygens_on_Hf": 0.33}, "Tm": {"effective_coordination_number": 5.13, "oxygen_bond_angstrom": 2.202, "share_of_its_oxygens_on_Si": 0.35, "share_of_its_oxygens_on_Hf": 0.48}}, "Si_O_Si_bridges": 44, "oxygens_on_one_Si": 8, "O_O_bonds": 0}, "structure_from_the_learned_potentials": {"cell_angstrom": [10.5, 10.5, 29.0], "elements": "Si O Si O O O O O O Si O O O O Si Si O Si O Si O O O O Si O Si Si O O Si O O Si Si Si O O O Si O Si O O O Si Si Si Si O O O O O O O O O O O Si Si O O Si O O Si O O O O Hf O O O O O O O O O O O Hf Hf Hf O Hf O O O O O Hf Hf O O Hf O Hf O O O Hf O O O O Hf Hf O O Hf O O O O Hf Hf O O Hf Hf O O Hf O O Hf O O O Hf Hf O O O Hf O Hf O Hf O O O C O O Tm O Tm O O O Tm O O O Tm O O Tm C Tm", "tags": "111010101100101011100001100001100000100110101101111001101110001000011100111121222112111212221112212122221211222122212111211211122111122112212222111111111111111111111", "positions_angstrom": [[4.202, 0.266, 14.948], [10.444, 1.076, 10.196], [0.466, 8.34, 12.587], [9.895, 1.526, 5.96], [5.895, 4.224, 15.114], [2.95, 8.216, 5.238], [4.316, 9.93, 16.352], [3.954, 6.67, 8.662], [9.28, 2.914, 11.826], [9.843, 1.421, 11.677], [7.539, 0.433, 5.191], [5.524, 9.154, 5.163], [1.2, 7.236, 11.649], [8.316, 4.594, 7.603], [8.379, 9.438, 11.204], [4.426, 3.384, 8.486], [3.011, 1.074, 11.819], [7.186, 4.797, 8.774], [1.912, 2.676, 10.177], [0.412, 2.685, 6.503], [1.203, 8.597, 7.149], [1.874, 0.763, 8.127], [1.94, 2.366, 6.086], [7.042, 6.347, 9.314], [6.317, 7.229, 10.519], [10.326, 4.081, 5.938], [7.068, 9.426, 5.633], [8.041, 10.284, 8.232], [0.317, 2.795, 8.132], [5.409, 8.422, 9.831], [2.0, 0.477, 12.953], [9.375, 7.399, 7.183], [2.1, 6.208, 6.732], [9.219, 7.242, 5.566], [4.06, 9.236, 5.892], [2.875, 1.327, 6.937], [0.47, 1.155, 12.854], [3.12, 4.274, 8.157], [8.546, 5.795, 5.241], [7.853, 3.701, 11.664], [7.042, 7.077, 15.28], [1.636, 7.568, 5.959], [7.447, 8.116, 11.431], [5.764, 4.244, 8.132], [7.62, 3.915, 10.065], [3.242, 2.584, 11.117], [8.265, 1.59, 6.068], [4.095, 8.239, 8.912], [1.458, 7.493, 10.083], [4.462, 2.801, 10.019], [7.835, 9.983, 9.776], [0.289, 7.352, 5.033], [3.415, 0.221, 5.893], [7.81, 5.085, 12.501], [2.694, 8.53, 9.74], [9.588, 9.929, 7.897], [6.604, 2.844, 12.288], [5.122, 9.801, 13.992], [9.88, 9.086, 11.614], [7.849, 1.303, 7.647], [10.303, 8.498, 7.946], [2.657, 5.803, 8.207], [1.593, 6.041, 9.382], [7.112, 9.356, 7.265], [8.732, 4.411, 6.059], [4.313, 8.902, 7.444], [8.168, 8.371, 5.032], [1.028, 1.778, 9.166], [1.657, 9.404, 12.881], [0.084, 8.08, 9.454], [4.19, 2.051, 7.583], [7.878, 3.098, 5.567], [4.397, 10.15, 18.424], [5.865, 6.111, 18.345], [0.761, 6.017, 20.312], [7.67, 9.484, 14.025], [0.73, 4.303, 23.968], [4.265, 3.278, 20.061], [4.232, 4.304, 23.968], [0.731, 9.552, 23.968], [9.483, 1.894, 21.958], [4.308, 0.774, 20.214], [2.529, 3.504, 18.315], [7.731, 9.551, 23.967], [7.728, 9.956, 18.621], [4.237, 4.736, 18.556], [5.947, 7.433, 19.806], [4.233, 9.552, 23.968], [2.486, 7.294, 19.906], [5.982, 9.869, 22.148], [5.98, 1.896, 21.958], [9.483, 9.869, 22.147], [9.587, 5.919, 18.365], [9.381, 8.81, 18.34], [0.893, 4.83, 18.504], [2.481, 8.402, 23.539], [4.228, 7.112, 23.906], [6.028, 8.828, 18.183], [9.482, 3.152, 23.54], [4.21, 4.844, 16.47], [4.232, 5.737, 22.438], [7.734, 4.302, 23.968], [7.734, 7.11, 23.908], [4.233, 1.862, 23.915], [9.484, 7.365, 19.789], [2.481, 4.621, 22.15], [7.684, 9.964, 16.532], [4.048, 8.558, 19.65], [9.482, 4.616, 22.146], [5.982, 3.152, 23.541], [9.482, 8.401, 23.539], [0.152, 4.045, 16.727], [0.732, 7.11, 23.912], [4.233, 0.49, 22.442], [2.476, 7.148, 21.954], [4.232, 6.011, 20.313], [0.732, 1.861, 23.914], [7.688, 8.52, 20.093], [6.406, 8.864, 15.449], [0.516, 10.135, 18.262], [2.484, 1.899, 21.96], [7.675, 0.744, 20.308], [9.448, 2.059, 19.929], [2.482, 3.154, 23.543], [0.71, 0.794, 20.27], [9.364, 0.921, 18.288], [2.483, 2.059, 19.772], [5.983, 4.619, 22.15], [5.983, 7.145, 21.956], [6.007, 2.225, 19.826], [7.732, 6.078, 20.301], [0.513, 3.303, 19.754], [7.841, 3.271, 19.841], [7.733, 0.487, 22.441], [0.731, 5.739, 22.438], [5.18, 1.572, 15.005], [6.041, 0.954, 18.196], [7.732, 1.86, 23.91], [0.733, 0.489, 22.441], [2.497, 0.522, 18.367], [7.734, 5.736, 22.439], [9.485, 7.144, 21.956], [5.982, 8.402, 23.538], [2.483, 9.873, 22.151], [2.506, 6.084, 18.308], [0.444, 10.1, 16.356], [9.505, 4.226, 16.186], [4.432, 5.726, 14.452], [2.735, 0.669, 14.393], [6.691, 0.941, 13.386], [0.988, 8.514, 19.506], [8.506, 6.426, 13.98], [5.476, 6.276, 11.466], [5.925, 3.516, 18.133], [8.017, 1.642, 14.83], [5.26, 4.669, 12.746], [8.441, 0.486, 11.94], [8.453, 3.736, 16.796], [9.376, 4.871, 15.12], [7.626, 4.93, 18.499], [3.508, 3.641, 12.263], [10.146, 7.778, 13.826], [9.251, 10.427, 15.172], [4.831, 4.959, 15.377], [6.631, 2.466, 16.287]]}, "structure_after_r2SCAN": {"cell_angstrom": [10.5, 10.5, 29.0], "elements": "Si O Si O O O O O O Si O O O O Si Si O Si O Si O O O O Si O Si Si O O Si O O Si Si Si O O O Si O Si O O O Si Si Si Si O O O O O O O O O O O Si Si O O Si O O Si O O O O Hf O O O O O O O O O O O Hf Hf Hf O Hf O O O O O Hf Hf O O Hf O Hf O O O Hf O O O O Hf Hf O O Hf O O O O Hf Hf O O Hf Hf O O Hf O O Hf O O O Hf Hf O O O Hf O Hf O Hf O O O C O O Tm O Tm O O O Tm O O O Tm O O Tm C Tm", "tags": "111010101100101011100001100001100000100110101101111001101110001000011100111121222112111212221112212122221211222122212111211211122111122112212222111111111111111111111", "positions_angstrom": [[4.165, 0.479, 14.849], [10.425, 1.122, 10.18], [0.492, 8.482, 12.57], [9.895, 1.526, 5.96], [5.734, 4.433, 14.932], [2.95, 8.216, 5.238], [4.251, 10.161, 16.254], [3.954, 6.67, 8.662], [9.27, 3.008, 11.803], [9.82, 1.516, 11.642], [7.539, 0.433, 5.191], [5.524, 9.154, 5.163], [1.164, 7.294, 11.687], [8.316, 4.594, 7.603], [8.405, 9.494, 11.186], [4.426, 3.384, 8.486], [3.011, 1.142, 11.766], [7.18, 4.832, 8.752], [1.901, 2.718, 10.14], [0.412, 2.685, 6.503], [1.203, 8.597, 7.149], [1.874, 0.763, 8.127], [1.94, 2.366, 6.086], [7.046, 6.403, 9.234], [6.343, 7.28, 10.444], [10.326, 4.081, 5.938], [7.068, 9.426, 5.633], [8.041, 10.284, 8.232], [0.317, 2.795, 8.132], [5.427, 8.481, 9.792], [1.986, 0.594, 12.905], [9.375, 7.399, 7.183], [2.1, 6.208, 6.732], [9.219, 7.242, 5.566], [4.06, 9.236, 5.892], [2.875, 1.327, 6.937], [0.441, 1.23, 12.816], [3.12, 4.274, 8.157], [8.546, 5.795, 5.241], [7.859, 3.838, 11.666], [6.913, 7.242, 15.35], [1.636, 7.568, 5.959], [7.515, 8.12, 11.392], [5.764, 4.244, 8.132], [7.62, 4.0, 10.063], [3.217, 2.648, 11.086], [8.265, 1.59, 6.068], [4.089, 8.242, 8.912], [1.45, 7.49, 10.107], [4.466, 2.827, 10.022], [7.813, 10.026, 9.78], [0.289, 7.352, 5.033], [3.415, 0.221, 5.893], [7.782, 5.233, 12.467], [2.692, 8.522, 9.753], [9.588, 9.929, 7.897], [6.603, 2.957, 12.253], [5.059, 9.97, 13.922], [9.924, 9.179, 11.532], [7.849, 1.303, 7.647], [10.303, 8.498, 7.946], [2.657, 5.803, 8.207], [1.614, 6.039, 9.411], [7.112, 9.356, 7.265], [8.732, 4.411, 6.059], [4.313, 8.902, 7.444], [8.168, 8.371, 5.032], [1.03, 1.788, 9.155], [1.717, 9.514, 12.803], [0.081, 8.054, 9.445], [4.19, 2.051, 7.583], [7.878, 3.098, 5.567], [4.374, 10.527, 18.272], [5.815, 6.489, 18.135], [0.733, 6.422, 20.086], [7.566, 9.398, 13.891], [0.71, 4.733, 23.748], [4.251, 3.669, 19.838], [4.212, 4.733, 23.748], [0.711, 9.982, 23.748], [9.463, 2.324, 21.739], [4.311, 1.181, 20.009], [2.499, 3.885, 18.087], [7.711, 9.981, 23.748], [7.73, 10.323, 18.41], [4.208, 5.114, 18.338], [5.926, 7.807, 19.593], [4.213, 9.982, 23.748], [2.466, 7.673, 19.684], [5.962, 10.299, 21.928], [5.96, 2.326, 21.739], [9.463, 10.298, 21.928], [9.564, 6.323, 18.132], [9.399, 9.2, 18.195], [0.86, 5.223, 18.236], [2.461, 8.831, 23.319], [4.208, 7.542, 23.686], [6.012, 9.178, 17.952], [9.462, 3.582, 23.321], [4.133, 5.27, 16.276], [4.212, 6.167, 22.218], [7.714, 4.732, 23.749], [7.714, 7.54, 23.689], [4.213, 2.292, 23.695], [9.46, 7.731, 19.579], [2.461, 5.051, 21.93], [7.739, 10.123, 16.346], [4.046, 8.941, 19.471], [9.463, 5.046, 21.926], [5.962, 3.581, 23.322], [9.463, 8.831, 23.32], [0.1, 4.491, 16.462], [0.712, 7.54, 23.692], [4.213, 0.92, 22.223], [2.456, 7.577, 21.735], [4.211, 6.403, 20.104], [0.713, 2.291, 23.694], [7.651, 8.918, 19.888], [6.304, 9.036, 15.486], [0.512, 10.529, 18.045], [2.464, 2.329, 21.74], [7.655, 1.155, 20.094], [9.426, 2.454, 19.701], [2.462, 3.583, 23.323], [0.694, 1.211, 20.056], [9.34, 1.297, 18.072], [2.454, 2.469, 19.542], [5.963, 5.049, 21.93], [5.963, 7.575, 21.736], [6.002, 2.621, 19.587], [7.712, 6.469, 20.056], [0.475, 3.71, 19.499], [7.832, 3.672, 19.553], [7.713, 0.917, 22.221], [0.711, 6.168, 22.219], [5.154, 1.771, 14.863], [6.049, 1.307, 17.961], [7.712, 2.29, 23.69], [0.713, 0.919, 22.222], [2.498, 0.931, 18.161], [7.714, 6.166, 22.219], [9.465, 7.574, 21.737], [5.962, 8.832, 23.318], [2.463, 10.303, 21.931], [2.479, 6.46, 18.093], [0.438, 10.39, 16.155], [9.463, 4.722, 15.895], [4.395, 6.025, 14.218], [2.684, 0.868, 14.336], [6.62, 1.008, 13.25], [1.033, 8.932, 19.27], [8.23, 6.962, 13.74], [5.474, 6.368, 11.389], [5.892, 3.88, 17.882], [7.965, 1.692, 14.653], [5.221, 4.745, 12.652], [8.452, 0.542, 11.929], [8.401, 4.158, 16.445], [9.35, 5.466, 14.905], [7.593, 5.33, 18.194], [3.439, 3.727, 12.213], [10.093, 8.166, 13.848], [9.273, 10.444, 14.892], [4.742, 5.274, 15.175], [6.65, 2.742, 16.063]]}, "notes_on_the_results": {"known_limit": "Where our DFT code holds a lanthanide's 4f shell in the core, it uses pslibrary's PAW files with an added f projector. That projector was set by agreement with VASP, so a repeat in VASP isn't wholly independent. "}, "run_times": ["melt and quench of 2 cells with the learned potential PET-MAD, 64 runs (165 atoms): 2,733 to 6,020 s each on 4 vCPUs (AMD EPYC).", "r²SCAN relaxation in our DFT code, 126 runs (165 atoms): 150 to 1,183 s each on 16 vCPUs (AMD EPYC, Intel Xeon).", "HSE06 single point in our DFT code, 4 runs (165 atoms): 540 to 1,807 s each on 16 vCPUs (AMD EPYC, Intel Xeon)."]}